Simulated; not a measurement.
{"formula": "Pd6As", "space_group": "P4/mmm", "property": "electric field gradients and quadrupole couplings", "method": {"name": "r²SCAN", "program": "dft", "known_error": "In our tests on 74 crystals, 83 quadrupole couplings of various elements lay typically 10% from the measured ones, and within 25% four times in five, though small ones can be far off."}, "notes": ["The gradients are for atoms at rest. Vzz is the tensor's principal value of largest size. A coupling is the size of eQVzz/h, for the isotope's tabulated quadrupole moment Q (Stone, IAEA, INDC(NDS)-0833, 2021). A site's number counts its element's sites in the structure's order."], "caution": "Some of these results are doubtful; see the notes after them.", "structure": {"cell": {"a": 3.958, "c": 6.98}, "sites": [["Pd", "1a", 0, 0, 0], ["Pd", "1c", 0.5, 0.5, 0], ["Pd", "4i", 0, 0.5, 0.2871], ["As", "1b", 0, 0, 0.5]], "relaxed_in": "r²SCAN", "starting_structure": "a calculated one from the Alexandria database"}, "values": {"sites": {"Pd1": {"Vzz_1e21_V_per_m2": null}, "Pd2": {"Vzz_1e21_V_per_m2": null}, "Pd3": {"Vzz_1e21_V_per_m2": null}, "As": {"Vzz_1e21_V_per_m2": 1.26, "asymmetry": 0.0, "Vzz_axis": "along c", "isotope": "75As", "quadrupole_coupling_size_MHz": 9.45, "highest_NQR_line_MHz": 4.73}}}, "ground_state": {"method": "r²SCAN", "program": "dft", "energy_above_hull_meV_per_atom": 9, "magnetic_order": "none"}, "notes_on_the_results": {"notes": ["In 10²¹ V/m², Vzz comes out as −0.63 (asymmetry 0.00) at Pd1, −2.66 (asymmetry 0.00) at Pd2 and −4.27 (asymmetry 0.33) at Pd3. That isn't given as a value, since it's what is left of large parts that cancel, on which our codes have disagreed.", "At As, a coarser mesh of k-points changes the gradient by 7%.", "By Löwdin's projections, As's p orbital along the axis of Vzz holds 1.11 electrons, and the two across it 1.12 each on average. These counts move charge from anions to cations, so they compare only between sites with like neighbours, and to about 0.03 electron. In our tests an imbalance of under 0.2 electron followed the gradient poorly.", "The remaining notes are on the crystal's structure and ground state.", "Learned potentials relaxed some other structures of this formula and put them higher, and DFT didn't calculate them, so one may still be lower."]}, "run_times": {"this_property": ["r²SCAN single point with electric field gradients (7 atoms, 3,600 k-points): 13 s on 16 vCPUs (AMD EPYC).", "r²SCAN single point with electric field gradients (7 atoms, 1,690 k-points): 25 s on 4 vCPUs (AMD EPYC).", "r²SCAN single point (7 atoms, 810 k-points): 20 s on 4 vCPUs (AMD EPYC).", "Together these used 6.5 vCPU-minutes."]}}